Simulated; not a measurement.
{"formula": "SrCrNiP2", "space_group": "I-4m2", "property": "magnetic moments under pressure", "method": {"name": "r²SCAN, from cells of slightly less and more volume with the shape and atoms relaxed, at 0 K", "program": "dft", "known_error": "In our tests of r²SCAN on three strongly magnetic metals, the net moment's fall with pressure was within 12% of the measured one in two of them, but three times too small in YFe₂, and in 29 crystals whose d ln m/d ln V was 1 or more, another meta-GGA found no magnetic order in half, and typically differed by a factor of two in the rest."}, "notes": ["The remaining notes are on the crystal's structure and ground state.", "r²SCAN can give a metal moments that are too large, or that the real one lacks, and can choose the wrong order."], "values": {"log_moment_slope_with_log_volume": 1.26, "hydrostatic_bulk_modulus_GPa": 76.5}, "structure": {"cell": {"a": 3.818, "c": 12.165}, "sites": [["Sr", "2a", 0, 0, 0], ["Cr", "2c", 0, 0.5, 0.25], ["Ni", "2d", 0, 0.5, 0.75], ["P", "4e", 0, 0, 0.3553]], "relaxed_in": "r²SCAN", "starting_structure": "a calculated one from the Alexandria database"}, "ground_state": {"method": "r²SCAN", "program": "dft", "energy_above_hull_meV_per_atom": 0, "magnetic_order": "ferrimagnetic"}, "notes_on_the_results": {"notes": ["With 2% less and more volume (steps of 0.02 in ln V), and the shape and atoms relaxed, in the same magnetic order, the pressure changes by +1.59 and −1.47 GPa, which is a bulk modulus of 76.5 GPa. Each 1% of volume changes a by 0.24% and c by 0.51%.", "The integral of the spin density's size, which is 0.71 μB per atom, changes by −2.53% when squeezed and by +2.50% when stretched, so d ln m/d ln V is 1.26. The net moment changes by −0.004 and +0.002 μB per formula unit."]}, "run_times": {"this_property": ["r²SCAN relaxation in a fixed cell, 7 runs (5 atoms, 972 k-points, spin-polarised): from 10 s (1 step) to 20 s (3 steps) on 16 vCPUs (AMD EPYC), summing to 1.7 min."]}}